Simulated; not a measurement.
{"material": "P6₃/mmc Sm(0001) on Pm-3m YPt₃(111)", "family": "joints between two conductors", "design": {"substrate": "YPt3", "film": "Sm", "fit": 1}, "method": "One abrupt interface between two stoichiometric slabs in vacuum, at 0 K, with the film strained to the substrate. Indices are on the axes of each space group's standard setting. Each crystal was relaxed beforehand in r²SCAN+rVV10 in VASP. The learned potential PET-MAD ranked its faces and endings, and with D3 chose the arrangement, and but for magnetic metals and some other magnets set the film's thinning and inner displacements and each slab's far face, which DFT holds as they are. r²SCAN+rVV10 in our DFT code (PAW, 480 eV, dipole correction) relaxed up to 6 Å on each side of the interface, and the same atoms of each slab alone, for up to three pairs of endings. The values are those of the pair with the highest work of separation less the cost of its two cuts, which is the potential's less what the bare slabs gain in DFT.", "check_against_measurements": {"summary": "The works were compared with published values for 30 pairs. The 6 pairs of solid elements, whose values rest on estimated surface energies, were 0.27 J/m² off (root mean square), but the 24 of a metal on a carbide, nitride or boride, mostly measured as liquid drops and then raised by 28% (the median by which the solid metals' calculated surface energies exceed their liquids' measured surface tensions), were 1.3 J/m² too high on average, and their differences hardly beat predicting none (1.15 against 1.26 J/m²). The work functions of 41 faces, nearly all of elements, were 0.31 eV off, and 0.11 eV too low on average. Works between other compounds, and the distance, are unchecked. About a fifth of the library was added after this comparison: most of its magnets, ordered alloys and semimetals, every crystal of over 24 atoms, and those with Pr, Nd or a noble gas.", "properties": {"work of separation": {"bar": "missed, with an error in a change of 1.18 J/m², against a bar of 0.45 and 1.44 for predicting no change", "least_change_taken_as_resolved": "1.45 J/m²"}, "contact potential": {"bar": "missed, with an error in a change of 0.41 eV, against a bar of 0.30 and 0.82 for predicting no change", "least_change_taken_as_resolved": "0.45 eV"}}}, "known_limit": "Where our DFT code holds a lanthanide's 4f shell in the core, it uses pslibrary's PAW files with an added f projector. That projector was set by agreement with VASP, so a repeat in VASP isn't wholly independent.", "warnings": ["The 4f electrons of Sm are held in the core, as for a trivalent atom, by pslibrary's PAW files with an added f projector that was set by agreement with VASP.", "Nothing tests how far the two crystals would react in time, or whether this interface could be grown. Other faces, endings or oxygen contents can give very different values."], "substrate": {"formula": "YPt3", "space_group": "Pm-3m", "lattice_lengths_A": [4.088, 4.088, 4.088], "face": "(111)", "cells_in_the_ending": 1, "outer_planes_before_relaxing": "YPt₃, YPt₃ at 2.4 Å", "on_the_relaxed_bare_face": "each element's outermost atom lies at a depth of 0.0 Å for Y and 0.2 Å for Pt", "bare_work_function_eV": 4.39}, "film": {"formula": "Sm", "space_group": "P6_3/mmc", "lattice_lengths_A": [3.631, 3.631, 11.685], "face": "(0001)", "cells_in_the_ending": 1, "outer_planes_before_relaxing": "Sm, Sm at 2.9 Å", "note": "The lattice lengths are the unstrained crystal's, and the bare levels the strained film's.", "bare_work_function_eV": 3.27}, "fit": "7 cells of Sm(0001) on 3 of YPt₃(111), with [1-540] along [1-21], in 86.8 Å² and 88 atoms; the film is strained by +4.2% and +4.2% in the plane and −2.5% along its normal", "values": {"work_of_separation_J_per_m2": 3.49, "shortest_distance_across_A": 2.67, "contact_potential_eV": -1.12}, "standard_errors": {}, "definitions": {"work_of_separation_J_per_m2": "The energy to part the interface into two relaxed slabs, with the film still strained.", "shortest_distance_across_A": "The shortest distance between an atom of the substrate and one of the film.", "contact_potential_eV": "The film's work function less the substrate's, on the bare faces that join."}, "search": ["the learned potential PET-MAD, with D3's dispersion, relaxed 32 placings, and has a work of separation of 3.52 J/m² for this one", "YPt₃ ends, before relaxing and in one cell of its face, in YPt₃, YPt₃ at 2.4 Å", "Sm ends, before relaxing and in one cell of its face, in Sm, Sm at 2.9 Å", "the potential has no spin, and was given Y in place of Sm"], "other_endings": [], "bonding": "shortest distance across 2.67 Å (Sm–Pt, the film's atom first); contacts within 1.17 times their covalent radii and 0.7 Å of both atoms' shortest: Sm–Pt 20.7 per nm² at 2.67–3.23 Å, Sm–Y 3.5 per nm² at 3.31–3.32 Å", "structure": {"cell_A": [[0.0, 10.014, 0.0], [-8.672, -5.007, 0.0], [0.0, 0.0, 34.56]], "symbols": "Y Pt Pt Pt Y Pt Pt Pt Y Pt Pt Pt Y Pt Pt Pt Y Pt Pt Pt Y Pt Pt Pt Y Pt Pt Pt Y Pt Pt Pt Y Pt Pt Pt Y Pt Pt Pt Y Pt Pt Pt Y Pt Pt Pt Y Pt Pt Pt Y Pt Pt Pt Y Pt Pt Pt Sm Sm Sm Sm Sm Sm Sm Sm Sm Sm Sm Sm Sm Sm Sm Sm Sm Sm Sm Sm Sm Sm Sm Sm Sm Sm Sm Sm", "substrate_atoms": 60, "positions_from_the_learned_potential_A": [[-5.78, 3.34, 6.95], [-1.43, 0.83, 7.17], [-2.89, 3.36, 7.17], [-4.35, 0.83, 7.17], [-5.78, 0.0, 9.49], [-4.36, 2.52, 9.48], [-2.89, -0.02, 9.48], [-7.21, 2.52, 9.48], [-2.89, 1.67, 11.83], [-7.23, 4.17, 11.83], [-5.78, 1.67, 11.83], [-4.34, 4.17, 11.83], [-5.78, 3.33, 14.33], [-1.45, 0.79, 14.16], [-2.91, 3.32, 14.17], [-4.32, 0.83, 14.17], [-5.79, 0.05, 16.42], [-4.15, 2.38, 16.79], [-2.72, 0.03, 17.16], [-7.41, 2.41, 16.8], [-0.0, 3.34, 6.95], [-4.33, 5.84, 7.17], [-5.78, -1.65, 7.17], [-7.24, -4.17, 7.17], [-8.67, -5.0, 9.49], [-7.25, -2.49, 9.48], [-5.78, 4.99, 9.48], [-1.43, 2.52, 9.48], [-5.78, -3.34, 11.83], [-1.45, 4.17, 11.83], [0.0, 1.67, 11.83], [-7.23, -0.83, 11.83], [-8.67, -1.67, 14.1], [-4.34, 5.85, 14.18], [-5.74, -1.66, 14.17], [-7.2, 5.83, 14.17], [-8.62, 4.98, 16.42], [-7.25, -2.45, 16.47], [-5.77, 5.21, 16.79], [-1.37, 2.49, 16.46], [-2.89, -1.67, 6.95], [-7.22, 0.83, 7.17], [-0.0, 8.36, 7.17], [-1.46, 5.84, 7.17], [-2.89, 5.01, 9.49], [-1.46, 7.52, 9.48], [-0.0, 4.99, 9.48], [-4.32, -2.49, 9.48], [0.0, 6.68, 11.83], [-4.34, -0.83, 11.83], [-2.89, 6.68, 11.83], [-1.45, 9.18, 11.83], [-2.89, 8.34, 14.4], [-7.23, 0.86, 14.17], [-0.01, 8.33, 14.17], [-1.47, 5.87, 14.17], [-2.94, 4.96, 16.42], [-1.48, 7.34, 17.15], [-0.04, 4.95, 16.47], [-4.45, -2.4, 17.15], [-0.38, 1.17, 27.61], [-2.03, 2.6, 24.9], [-2.45, 0.45, 22.13], [-2.11, 2.4, 19.03], [-2.86, 8.32, 27.61], [-4.51, -0.26, 24.9], [-4.93, -2.38, 22.13], [-4.4, -0.32, 19.38], [-7.82, 2.6, 27.61], [-0.79, 9.04, 24.9], [-1.23, 6.9, 22.13], [-0.94, 8.97, 19.38], [-5.34, 5.46, 27.61], [-6.99, -3.12, 24.9], [-7.37, 4.79, 22.0], [-6.8, -3.06, 19.03], [-1.62, 4.74, 27.61], [-3.27, 6.18, 24.9], [-3.69, 3.98, 21.99], [-3.29, 6.35, 19.37], [-6.58, -0.98, 27.61], [-8.23, 0.46, 24.9], [-8.65, -1.69, 21.99], [-8.4, 0.62, 19.03], [-4.1, 1.88, 27.61], [-5.75, 3.32, 24.9], [-6.23, 1.2, 21.99], [-5.77, 3.32, 18.89]], "relaxed_positions_A": [[-5.78, 3.34, 6.95], [-1.43, 0.83, 7.17], [-2.89, 3.36, 7.17], [-4.35, 0.83, 7.17], [-5.78, 0.0, 9.49], [-4.36, 2.52, 9.48], [-2.89, -0.02, 9.48], [-7.21, 2.52, 9.48], [-2.89, 1.67, 11.83], [-7.23, 4.17, 11.83], [-5.78, 1.67, 11.83], [-4.34, 4.17, 11.83], [-5.79, 3.34, 14.31], [-1.46, 0.8, 14.17], [-2.92, 3.33, 14.17], [-4.31, 0.84, 14.18], [-5.77, 0.04, 16.43], [-4.16, 2.4, 16.7], [-2.79, 0.02, 17.01], [-7.4, 2.41, 16.72], [-0.0, 3.34, 6.95], [-4.33, 5.84, 7.17], [-5.78, -1.65, 7.17], [-7.24, -4.17, 7.17], [-8.67, -5.0, 9.49], [-7.25, -2.49, 9.48], [-5.78, 4.99, 9.48], [-1.43, 2.52, 9.48], [-5.78, -3.34, 11.83], [-1.45, 4.17, 11.83], [0.0, 1.67, 11.83], [-7.23, -0.83, 11.83], [-8.67, -1.66, 14.1], [-4.36, 5.87, 14.18], [-5.74, -1.67, 14.17], [-7.21, 5.83, 14.17], [-8.64, 4.98, 16.42], [-7.26, -2.45, 16.47], [-5.78, 5.18, 16.72], [-1.37, 2.51, 16.46], [-2.89, -1.67, 6.95], [-7.22, 0.83, 7.17], [-0.0, 8.36, 7.17], [-1.46, 5.84, 7.17], [-2.89, 5.01, 9.49], [-1.46, 7.52, 9.48], [-0.0, 4.99, 9.48], [-4.32, -2.49, 9.48], [0.0, 6.68, 11.83], [-4.34, -0.83, 11.83], [-2.89, 6.68, 11.83], [-1.45, 9.18, 11.83], [-2.89, 8.35, 14.38], [-7.22, 0.86, 14.18], [-0.01, 8.32, 14.18], [-1.47, 5.88, 14.17], [-2.93, 4.99, 16.42], [-1.48, 7.41, 17.04], [-0.03, 4.96, 16.47], [-4.41, -2.45, 17.01], [-0.4, 1.18, 27.68], [-2.04, 2.62, 24.96], [-2.45, 0.48, 22.19], [-2.13, 2.35, 19.02], [-2.88, 8.34, 27.68], [-4.52, -0.24, 24.96], [-4.95, -2.41, 22.19], [-4.35, -0.38, 19.4], [-7.83, 2.61, 27.68], [-0.81, 9.06, 24.96], [-1.21, 6.88, 22.2], [-0.93, 8.95, 19.42], [-5.35, 5.47, 27.68], [-7.0, -3.1, 24.96], [-7.38, 4.78, 22.07], [-6.74, -3.06, 19.02], [-1.64, 4.76, 27.68], [-3.28, 6.2, 24.96], [-3.7, 4.0, 22.05], [-3.28, 6.37, 19.4], [-6.59, -0.96, 27.68], [-8.24, 0.47, 24.96], [-8.66, -1.69, 22.09], [-8.41, 0.62, 19.04], [-4.11, 1.9, 27.68], [-5.76, 3.33, 24.96], [-6.22, 1.2, 22.04], [-5.76, 3.3, 18.84]], "largest_force_eV_per_A": 0.038}, "run_times": ["structure search with the learned potential PET-MAD and D3 (88 atoms): 110 s on 16 vCPUs (AMD EPYC).", "r²SCAN+rVV10 relaxation of a slab in our DFT code, 2 runs (60 to 88 atoms): 40 to 221 s each on 16 vCPUs (AMD EPYC).", "r²SCAN+rVV10 single point of a slab in our DFT code, 2 runs (60 to 88 atoms): 29 to 332 s each on 16 vCPUs (AMD EPYC).", "r²SCAN+rVV10 relaxation of a slab in our DFT code (28 atoms): 99 s on 16 vCPUs (AMD EPYC).", "r²SCAN+rVV10 single point of a slab in our DFT code (28 atoms): 117 s on 16 vCPUs (AMD EPYC)."]}